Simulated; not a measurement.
{"formula": "BaIrSb", "space_group": "P2_13", "property": "relaxed structure and formation energy", "method": {"name": "r²SCAN+rVV10", "program": "our DFT code"}, "notes": ["A learned potential took the relaxation's first steps, and DFT finished it. No distortion of lower symmetry was looked for, except any that an order of spins or orbitals brings, so the crystal may be unstable against one.", "The values with spin–orbit coupling rest on a further run, with no atom moved. All the others leave it out. In our tests on six compounds, our DFT code and VASP differed by 0.01 eV per atom on average in the coupling's effect on the formation energy.", "The hull is built from a list of measured and predicted phases of these elements, in the same method. Most of those were relaxed by a learned potential and then loosely by DFT, which in a few left the potential's cell as it was.", "In our tests the cohesive energies of 22 transition metals missed by 0.4 eV per atom on average, and a compound carries its elements' errors in proportion.", "The states at the Fermi level are averaged over about 0.1 eV.", "The formation energy is relative to bcc Ba, fcc Ir and rhombohedral Sb.", "Our list of phases has no other structure of this formula, so none was compared."], "values": {"formation_energy_eV_per_atom": -0.75, "energy_above_hull_meV_per_atom": 83, "cohesive_energy_eV_per_atom": 4.96, "band_gap_eV": 0.0, "states_at_fermi_level_per_eV_per_atom": 0.23, "unenhanced_sommerfeld_coefficient_mJ_per_K2_per_mol_of_atoms": 0.54, "density_g_per_cm3": 8.65, "volume_Å3_per_atom": 28.87, "magnetic_order": "none", "formation_energy_with_spin_orbit_eV_per_atom": -0.729, "band_gap_with_spin_orbit_eV": 0.0, "states_at_fermi_level_with_spin_orbit_per_eV_per_atom": 0.23, "dimensions_of_bonding": 3, "is_polar": false, "nearest_neighbours_Å": {"Ir–Sb": 2.54, "Ba–Ir": 3.25}, "neighbours": {"Ba": "4 Ir (1 at 3.25 and 3 at 3.50 Å) and 7 Sb (3 at 3.70, 1 at 3.73 and 3 at 3.83 Å)", "Ir": "3 Sb at 2.54 Å and 4 Ba (1 at 3.25 and 3 at 3.50 Å)", "Sb": "3 Ir at 2.54 Å and 7 Ba (3 at 3.70, 1 at 3.73 and 3 at 3.83 Å)"}, "lowest_mixture_of_other_formulas": [{"formula": "Ba5Sb4", "space_group": "Cmce", "share_of_atoms": 0.5, "formation_energy_eV_per_atom": -1.316, "structure_is_from": "the Materials Project"}, {"formula": "Ir", "share_of_atoms": 0.278}, {"formula": "BaIrSb2", "space_group": "Cmcm", "share_of_atoms": 0.222, "formation_energy_eV_per_atom": -0.787, "structure_is_from": "OQMD"}], "energy_above_that_mixture_meV_per_atom": 83}, "structure": {"cell": {"a": 7.023}, "sites": [["Ba", "4a", 0.102, 0.102, 0.102], ["Ir", "4a", 0.8348, 0.8348, 0.8348], ["Sb", "4a", 0.4084, 0.4084, 0.4084]], "relaxed_in": "r²SCAN+rVV10", "before_relaxation": {"source": "a calculated one from the Alexandria database", "space_group": "P2_13", "cell": {"a": 7.108}, "sites": [["Ba", "4a", 0.1033, 0.1033, 0.1033], ["Ir", "4a", 0.8347, 0.8347, 0.8347], ["Sb", "4a", 0.4084, 0.4084, 0.4084]]}}, "notes_on_the_results": {"notes": ["The relaxed crystal is itself among the listed phases, one built by analogy with a form of BaIrP.", "No lower state came from starting with parallel spins.", "Its electrons could fill whole bands, but these overlap the next by at least 0.70 eV."], "on_the_method": {"known_error": "On compounds with a large volume per atom in our tests, it missed measured formation enthalpies by 0.06 eV per atom and volumes by 1.7% on average. Its competing phases and elements may have used any of our builds. Put on one zero, their energies agreed within 0.13 meV per atom in nine of ten, but about one magnetic run in fifty ended in another state."}}, "run_times": {"relaxation_and_ground_state": ["The learned potential PET-MAD, first guess at the structure, which DFT may not use (12 atoms): 15 s on 4 vCPUs (Intel Xeon).", "Our DFT code, r²SCAN+rVV10 single point, 5 runs (12 atoms): from 9 s (32 k-points, spin-polarised) to 26 s (250 k-points) on 4 vCPUs, summing to 97 s.", "Our DFT code, r²SCAN+rVV10 relaxation (12 atoms, 108 k-points, 5 steps): 12 s on 16 vCPUs (Intel Xeon).", "Our DFT code, r²SCAN+rVV10 single point with band energies (12 atoms, 128 k-points, bands at 58 k-points): 11 s on 16 vCPUs (AMD EPYC).", "Our DFT code, r²SCAN+rVV10 single point with density of states (12 atoms, 54 k-points, 432-point k-mesh for the density of states): 9 s on 16 vCPUs (AMD EPYC).", "Our DFT code, r²SCAN+rVV10+SOC single point with density of states (12 atoms, 54 k-points, 432-point k-mesh for the density of states): 18 s on 16 vCPUs (AMD EPYC).", "Together these used 21 vCPU-minutes."]}}